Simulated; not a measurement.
{"formula": "Na3ScF7", "space_group": "Cm", "property": "Bader charges", "method": {"name": "r²SCAN, with Bader's analysis of the density", "program": "our DFT code", "known_error": "In our tests on over 100 crystals, our DFT code's and VASP's mean charges of an element differed by 0.01 e in the median, and by about 0.3 e at most, in perchlorates, where our DFT code's match a calculation with all the electrons."}, "notes": ["Sites are numbered by element in the order of the structure's list, and are given only where an element's atoms differ by 0.05 e or more.", "A Bader charge is not an oxidation state: in a salt it's usually smaller, and in an alloy it also counts how the atoms share the space.", "Our own script averages the atoms' charges, and gives any maximum of the density on a bond between two like atoms of a non-metal or metalloid to those atoms.", "Electrons between the atoms, as in an electride, count as an atom's unless the density has a maximum there.", "The remaining notes are on the crystal's structure and ground state.", "r²SCAN can give a metal moments that are too large, or that the real one lacks, and can choose the wrong order."], "caution": "The crystal's structure or ground state is in some doubt; see the notes after the results.", "values": {"mean_charges_e": {"Na": 0.91, "Sc": 2.24, "F": -0.71}, "charges_of_unlike_sites_e": {"F1": -0.81, "F2": -0.82, "F3": -0.82, "F4": -0.63, "F5": -0.63}, "mean_basin_volumes_Å3": {"Na": 8.2, "Sc": 8.1, "F": 15.4}}, "structure": {"cell": {"a": 7.924, "b": 7.708, "c": 5.948, "beta": 129.32}, "sites": [["Na", "2a", 0, 0, 0], ["Na", "4b", 0.0002, 0.2752, 0.4348], ["Sc", "2a", 0.438, 0, 0.8709], ["F", "2a", 0.1279, 0, 0.4822], ["F", "2a", 0.3159, 0, 0.082], ["F", "2a", 0.629, 0, 0.758], ["F", "4b", 0.1459, 0.3131, 0.1941], ["F", "4b", 0.3866, 0.2588, 0.7196]], "relaxed_in": "r²SCAN", "starting_structure": "a calculated one from the Alexandria database"}, "ground_state": {"method": "r²SCAN", "program": "our DFT code", "energy_above_hull_meV_per_atom": 55, "magnetic_order": "ferromagnetic", "kind_of_order_is_decided_in_this_method": false}, "notes_on_the_results": {"notes": ["The remaining notes are on the crystal's structure and ground state.", "The magnetic order is undecided, since the lowest states are too close to rank with confidence.", "The crystal's carriers and moments are those of holes in its anions' p bands. A functional without exact exchange spreads such holes too far, and so can a hybrid on the same symmetric structure. A real crystal would probably trap them, on single anions or in bonds between two, and not be a magnetic metal."]}, "run_times": {"this_property": ["Our DFT code, r²SCAN single point with Bader charges (11 atoms, 640 k-points, spin-polarised): 84 s on 16 vCPUs (Intel Xeon)."]}}